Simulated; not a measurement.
{"pair": "Mn–I", "atomic_numbers": [25, 53], "series": ["Short-range repulsion between Mn and another atom", "Short-range repulsion between I and another atom"], "about": "The energy of two neutral atoms as they're pushed together, over that of the separate atoms in the same method. It sets how an ion scatters and slows in plasma etching, sputtering and implantation. Each value is that of the lowest electronic state found with the nuclei at rest. A real collision can be too fast to stay in that state, and can eject electrons, and in a solid the neighbours change the last few eV.", "method": "All-electron calculations in PySCF, spin-unrestricted, with scalar relativity (spin-free X2C), Gaussian nuclei, density fitting and no spin–orbit coupling. The basis is Dyall's uncontracted all-electron triple-zeta one, to which we added even-tempered diffuse functions, and d and f functions in its gaps. It has no counterpoise correction. Of the functionals, r²SCAN is the main one, and only ωB97M-V has a term for dispersion.", "search": "At each distance r²SCAN searched the spins and the numbers of filled σ, π, δ and φ orbitals, in the like double-zeta basis, with real orbitals and the symmetry C2v. It moved one electron at a time, tried the neighbouring distances' configurations and orbitals, and tried opposite spins on the two atoms. The other methods ranked up to twelve of its configurations within 2 eV of its lowest, in that basis. Its own lowest few and each of theirs were then run in the triple-zeta basis, where each method gives its lowest. They all start from r²SCAN's orbitals, so they can miss a state that it puts higher or lacks, as where Hartree–Fock would part the two spins further, or slide into another of the same symmetry. No solution's stability was tested, so one may be a saddle point, and too high. For each free atom, up to eight within 2 eV were run in every method. A d-block atom was also run from every high-spin filling of its s and d orbitals, and of their hybrids. Under about 100 eV, Hartree–Fock then made a like search of its own for the pair, and gives the lower of its two results. MP2 and CCSD(T) weren't run on that search's states.", "correlated_methods": "CCSD(T) is unrestricted MP2 in the triple-zeta basis, plus the difference between CCSD(T) and MP2 in the double-zeta one, without its highest empty orbitals. For the pair it's the lowest over the configurations that are lowest in r²SCAN, ωB97M-V or MP2. A run with an amplitude over 0.6 has broken down, and isn't counted, for the pair or for an atom. CCSD(T) also needs the same Hartree–Fock determinant in both bases. So under 100 eV it isn't given where a jump in the difference between their MP2 correlation energies suggests otherwise, as at about 0.2% of points. MP2 and CCSD(T) correlate the outer 14 of the 78 electrons, and are given only at distances where a gap still lies between those and the rest. In MP2 tests of four heavy pairs that freeze shallow shells, that raised the repulsion by up to 4% at 20 to 110 eV, and by up to 16% at a few eV.", "formulas": "ZBL, Kr–C and Molière aren't calculations of this pair. They're the general screened Coulomb formulas that simulators of sputtering and implantation use, with the last two on Firsov's screening length, as in SDTrimSP's manual (Mutzke et al., report IPP 2019-02).", "numerical_checks": "A sample of 89 pairs was searched again, about twice as widely. Atoms with open d shells are the hardest to search, and there is one such atom in 39 of those pairs, and two in 14. Of the sample's 1845 distances, the second search was over 0.05 eV lower at 5 (at worst by 0.08 eV, for Mg–La at 2.2 Å, or 4% of its energy of 2.11 eV), and the first at 4 (at worst by 0.12 eV, for Br–Zr at 2 Å, or 7.1% of its energy of -1.67 eV). At 24 test geometries of 12 pairs, a much finer grid, exact integrals on the same density, and dropping fewer nearly dependent functions each moved r²SCAN's repulsion by at most 0.004 eV, and at most 0.7%.", "lab_check": "This sort of pair hasn't been checked against measurements, which we have only for pairs of noble gases. Pairs of noble gases missed our check against 26 curves of 14 pairs, which were fitted to the scattering of fast beams between 1954 and 1974, and mostly come from one review (Leonas, Sov. Phys. Usp. 15, 266 (1973)). At the middles of those curves, from 0.4 to 78 eV, r²SCAN's closest approach is off by a mean 5.4% (the mark was 5%, the signed mean is +3.7% and the worst 13%), CCSD(T)'s by 5.4% and the ZBL formula's by 9.7%. In its changes between pairs, of a mean 0.61 Å, r²SCAN is off by 21% (the mark was a third), with the right sign in 219 of the 222 over 0.1 Å.", "doubts": ["Some of these results are doubtful; see the notes after them."], "free_atoms_in_r²SCAN": {"Mn": {"spin": 5, "highest_filled_level_eV": -4.55}, "I": {"spin": 1, "highest_filled_level_eV": -7.0}}, "energies_eV": [{"distance_Å": 0.3, "r²SCAN": 8315.4, "LDA": 8292.3, "PBE0": 8310.8, "ωB97M-V": 8315.7, "Hartree–Fock": 8330.1, "ZBL": 8480.8, "Kr–C": 8178.4, "Molière": 8592.1}, {"distance_Å": 0.35, "r²SCAN": 5623.6, "LDA": 5603.9, "PBE0": 5620.1, "ωB97M-V": 5624.4, "Hartree–Fock": 5637.2, "ZBL": 5707.0, "Kr–C": 5508.1, "Molière": 6041.3}, {"distance_Å": 0.4, "r²SCAN": 3949.9, "LDA": 3931.7, "PBE0": 3946.8, "ωB97M-V": 3951.1, "Hartree–Fock": 3963.5, "ZBL": 3973.3, "Kr–C": 3828.6, "Molière": 4382.9}, {"distance_Å": 0.45, "r²SCAN": 2853.0, "LDA": 2838.1, "PBE0": 2851.1, "ωB97M-V": 2854.6, "Hartree–Fock": 2867.3, "ZBL": 2842.8, "Kr–C": 2729.8, "Molière": 3251.8}, {"distance_Å": 0.5, "r²SCAN": 2064.4, "LDA": 2051.9, "PBE0": 2062.7, "ωB97M-V": 2065.9, "Hartree–Fock": 2076.6, "MP2": 2071.6, "CCSD(T)": 2072.1, "ZBL": 2079.7, "Kr–C": 1987.8, "Molière": 2452.7}, {"distance_Å": 0.6, "r²SCAN": 1111.2, "LDA": 1102.1, "PBE0": 1110.6, "ωB97M-V": 1113.1, "Hartree–Fock": 1122.8, "MP2": 1117.5, "CCSD(T)": 1118.3, "ZBL": 1172.6, "Kr–C": 1109.0, "Molière": 1444.9}, {"distance_Å": 0.7, "r²SCAN": 648.7, "LDA": 641.6, "PBE0": 648.8, "ωB97M-V": 650.9, "Hartree–Fock": 660.4, "MP2": 655.4, "CCSD(T)": 656.3, "ZBL": 696.7, "Kr–C": 652.1, "Molière": 878.8}, {"distance_Å": 0.8, "r²SCAN": 403.7, "LDA": 397.6, "PBE0": 404.1, "ωB97M-V": 405.9, "Hartree–Fock": 416.2, "MP2": 409.6, "CCSD(T)": 410.9, "ZBL": 430.3, "Kr–C": 398.6, "Molière": 546.5}, {"distance_Å": 0.9, "r²SCAN": 260.3, "LDA": 254.9, "PBE0": 260.8, "ωB97M-V": 262.1, "Hartree–Fock": 272.1, "MP2": 265.2, "CCSD(T)": 266.5, "ZBL": 274.0, "Kr–C": 250.9, "Molière": 345.3}, {"distance_Å": 1.0, "r²SCAN": 169.3, "LDA": 164.6, "PBE0": 169.8, "ωB97M-V": 170.6, "Hartree–Fock": 179.7, "MP2": 173.0, "CCSD(T)": 174.1, "ZBL": 178.9, "Kr–C": 161.4, "Molière": 221.0}, {"distance_Å": 1.1, "r²SCAN": 108.9, "LDA": 104.7, "PBE0": 109.7, "ωB97M-V": 110.5, "Hartree–Fock": 119.1, "MP2": 111.7, "CCSD(T)": 112.8, "ZBL": 119.3, "Kr–C": 105.5, "Molière": 142.9}, {"distance_Å": 1.2, "r²SCAN": 71.69, "LDA": 68.24, "PBE0": 72.44, "ωB97M-V": 73.26, "Hartree–Fock": 79.66, "MP2": 73.66, "CCSD(T)": 74.8, "ZBL": 81.11, "Kr–C": 69.89, "Molière": 93.15}, {"distance_Å": 1.3, "r²SCAN": 47.43, "LDA": 44.63, "PBE0": 48.13, "ωB97M-V": 48.83, "Hartree–Fock": 54.18, "MP2": 49.67, "CCSD(T)": 49.95, "ZBL": 56.1, "Kr–C": 46.75, "Molière": 61.15}, {"distance_Å": 1.4, "r²SCAN": 30.99, "LDA": 28.33, "PBE0": 31.29, "ωB97M-V": 31.86, "Hartree–Fock": 36.64, "MP2": 32.55, "CCSD(T)": 32.86, "ZBL": 39.42, "Kr–C": 31.53, "Molière": 40.38}, {"distance_Å": 1.5, "r²SCAN": 19.7, "LDA": 17.34, "PBE0": 20.01, "ωB97M-V": 20.5, "Hartree–Fock": 24.96, "MP2": 21.04, "CCSD(T)": 21.35, "ZBL": 28.11, "Kr–C": 21.4, "Molière": 26.8}, {"distance_Å": 1.6, "r²SCAN": 12.15, "LDA": 10.04, "PBE0": 12.46, "ωB97M-V": 12.87, "Hartree–Fock": 17.06, "MP2": 13.32, "CCSD(T)": 13.63, "ZBL": 20.31, "Kr–C": 14.6, "Molière": 17.87}, {"distance_Å": 1.8, "r²SCAN": 3.645, "LDA": 1.962, "PBE0": 3.949, "ωB97M-V": 4.226, "Hartree–Fock": 7.158, "MP2": 5.596, "CCSD(T)": 5.032, "ZBL": 10.98, "Kr–C": 6.887, "Molière": 8.034}, {"distance_Å": 2.0, "r²SCAN": -0.139, "LDA": -1.471, "PBE0": 0.145, "ωB97M-V": 0.32, "Hartree–Fock": 1.835, "MP2": 0.774, "CCSD(T)": 0.929, "ZBL": 6.175, "Kr–C": 3.292, "Molière": 3.657}, {"distance_Å": 2.2, "r²SCAN": -2.12, "LDA": -2.74, "PBE0": -1.776, "ωB97M-V": -1.359, "Hartree–Fock": -0.754, "MP2": -1.486, "CCSD(T)": -1.268, "ZBL": 3.583, "Kr–C": 1.591, "Molière": 1.682}], "closest_approach": {"about": "The turning point of a head-on collision with that energy in the centre-of-mass frame, by interpolating each method's energies.", "values": [{"energy_eV": 1, "distance_Å": {"r²SCAN": 1.924, "LDA": 1.841, "PBE0": 1.941, "ωB97M-V": 1.951, "Hartree–Fock": 2.046, "MP2": 1.987, "CCSD(T)": 1.995, "ZBL": 2.704, "Kr–C": 2.329, "Molière": 2.335}, "formulas'_errors_in_%_of_r²SCAN's_distance": {"ZBL": 40.5, "Kr–C": 21.0, "Molière": 21.4}, "of_the_methods_but_Hartree–Fock": {"spread_in_%_of_r²SCAN's_distance": 8.0, "against_ZBL": "all stop the atoms closer together"}}, {"energy_eV": 3, "distance_Å": {"r²SCAN": 1.825, "LDA": 1.762, "PBE0": 1.838, "ωB97M-V": 1.847, "Hartree–Fock": 1.945, "MP2": 1.892, "CCSD(T)": 1.883, "ZBL": 2.267, "Kr–C": 2.025, "Molière": 2.051}, "formulas'_errors_in_%_of_r²SCAN's_distance": {"ZBL": 24.2, "Kr–C": 11.0, "Molière": 12.4}, "of_the_methods_but_Hartree–Fock": {"spread_in_%_of_r²SCAN's_distance": 7.1, "against_ZBL": "all stop the atoms closer together"}}, {"energy_eV": 10, "distance_Å": {"r²SCAN": 1.637, "LDA": 1.601, "PBE0": 1.643, "ωB97M-V": 1.65, "Hartree–Fock": 1.729, "MP2": 1.67, "CCSD(T)": 1.666, "ZBL": 1.832, "Kr–C": 1.7, "Molière": 1.745}, "formulas'_errors_in_%_of_r²SCAN's_distance": {"ZBL": 11.9, "Kr–C": 3.8, "Molière": 6.6}, "of_the_methods_but_Hartree–Fock": {"spread_in_%_of_r²SCAN's_distance": 4.2, "against_ZBL": "all stop the atoms closer together"}}, {"energy_eV": 30, "distance_Å": {"r²SCAN": 1.407, "LDA": 1.388, "PBE0": 1.41, "ωB97M-V": 1.414, "Hartree–Fock": 1.452, "MP2": 1.419, "CCSD(T)": 1.421, "ZBL": 1.48, "Kr–C": 1.413, "Molière": 1.472}, "formulas'_errors_in_%_of_r²SCAN's_distance": {"ZBL": 5.2, "Kr–C": 0.4, "Molière": 4.6}, "of_the_methods_but_Hartree–Fock": {"spread_in_%_of_r²SCAN's_distance": 2.4, "against_ZBL": "all stop the atoms closer together"}}, {"energy_eV": 100, "distance_Å": {"r²SCAN": 1.12, "LDA": 1.11, "PBE0": 1.122, "ωB97M-V": 1.124, "Hartree–Fock": 1.143, "MP2": 1.126, "CCSD(T)": 1.129, "ZBL": 1.145, "Kr–C": 1.113, "Molière": 1.183}, "formulas'_errors_in_%_of_r²SCAN's_distance": {"ZBL": 2.2, "Kr–C": -0.6, "Molière": 5.6}, "of_the_methods_but_Hartree–Fock": {"spread_in_%_of_r²SCAN's_distance": 1.6, "against_ZBL": "all stop the atoms closer together"}}, {"energy_eV": 300, "distance_Å": {"r²SCAN": 0.867, "LDA": 0.863, "PBE0": 0.868, "ωB97M-V": 0.869, "Hartree–Fock": 0.877, "MP2": 0.871, "CCSD(T)": 0.872, "ZBL": 0.879, "Kr–C": 0.861, "Molière": 0.931}, "formulas'_errors_in_%_of_r²SCAN's_distance": {"ZBL": 1.4, "Kr–C": -0.7, "Molière": 7.4}, "of_the_methods_but_Hartree–Fock": {"spread_in_%_of_r²SCAN's_distance": 1.1, "against_ZBL": "all stop the atoms closer together"}}, {"energy_eV": 1000, "distance_Å": {"r²SCAN": 0.619, "LDA": 0.617, "PBE0": 0.619, "ωB97M-V": 0.619, "Hartree–Fock": 0.621, "MP2": 0.62, "CCSD(T)": 0.62, "ZBL": 0.63, "Kr–C": 0.619, "Molière": 0.674}, "formulas'_errors_in_%_of_r²SCAN's_distance": {"ZBL": 1.8, "Kr–C": 0.0, "Molière": 8.9}, "of_the_methods_but_Hartree–Fock": {"spread_in_%_of_r²SCAN's_distance": 0.5, "against_ZBL": "all stop the atoms closer together"}}, {"energy_eV": 3000, "distance_Å": {"r²SCAN": 0.4422, "LDA": 0.4414, "PBE0": 0.4421, "ωB97M-V": 0.4423, "Hartree–Fock": 0.443, "ZBL": 0.4417, "Kr–C": 0.4357, "Molière": 0.464}, "formulas'_errors_in_%_of_r²SCAN's_distance": {"ZBL": -0.1, "Kr–C": -1.5, "Molière": 4.9}, "of_the_methods_but_Hartree–Fock": {"spread_in_%_of_r²SCAN's_distance": 0.2, "against_ZBL": "they disagree on the sign"}}]}, "momentum_transfer_cross_section": {"about": "The classical scattering integral of 1 − cos θ over the impact area, at that energy in the centre-of-mass frame, by our own quadrature. A calculated curve counts only where it's positive, so the pair's attraction is left out. The nuclear stopping is the energy that the moving atom loses to one at rest, integrated over the impact area, and so is that area times half its loss in a head-on collision. It's for the elements' mean masses, and leaves out electronic stopping.", "values": [{"energy_eV": 100, "area_Å²": {"r²SCAN": 4.6, "LDA": 4.52, "PBE0": 4.62, "ωB97M-V": 4.64, "Hartree–Fock": 4.81, "MP2": 4.65, "CCSD(T)": 4.67, "ZBL": 4.81, "Kr–C": 4.51, "Molière": 5.02}, "formulas'_errors_in_%_of_r²SCAN's_area": {"ZBL": 4.5, "Kr–C": -2.0, "Molière": 9.2}, "nuclear_stopping": {"Mn on I": {"energy_in_the_laboratory_eV": 143, "eV_Å²": {"r²SCAN": 278.0, "ZBL": 291.0}}, "I on Mn": {"energy_in_the_laboratory_eV": 331, "eV_Å²": {"r²SCAN": 642.0, "ZBL": 671.0}}}}, {"energy_eV": 300, "area_Å²": {"r²SCAN": 2.85, "LDA": 2.82, "PBE0": 2.86, "ωB97M-V": 2.86, "Hartree–Fock": 2.93, "MP2": 2.88, "CCSD(T)": 2.89, "ZBL": 2.91, "Kr–C": 2.78, "Molière": 3.22}, "formulas'_errors_in_%_of_r²SCAN's_area": {"ZBL": 1.9, "Kr–C": -2.5, "Molière": 12.7}, "nuclear_stopping": {"Mn on I": {"energy_in_the_laboratory_eV": 430, "eV_Å²": {"r²SCAN": 517.0, "ZBL": 527.0}}, "I on Mn": {"energy_in_the_laboratory_eV": 993, "eV_Å²": {"r²SCAN": 1190.0, "ZBL": 1220.0}}}}, {"energy_eV": 1000, "area_Å²": {"r²SCAN": 1.5, "LDA": 1.49, "PBE0": 1.5, "ωB97M-V": 1.5, "Hartree–Fock": 1.52, "MP2": 1.51, "CCSD(T)": 1.51, "ZBL": 1.55, "Kr–C": 1.49, "Molière": 1.77}, "formulas'_errors_in_%_of_r²SCAN's_area": {"ZBL": 3.3, "Kr–C": -0.3, "Molière": 18.2}, "nuclear_stopping": {"Mn on I": {"energy_in_the_laboratory_eV": 1433, "eV_Å²": {"r²SCAN": 906.0, "ZBL": 936.0}}, "I on Mn": {"energy_in_the_laboratory_eV": 3310, "eV_Å²": {"r²SCAN": 2090.0, "ZBL": 2160.0}}}}, {"energy_eV": 3000, "area_Å²": {"r²SCAN": 0.787, "LDA": 0.785, "PBE0": 0.787, "ωB97M-V": 0.788, "Hartree–Fock": 0.79, "ZBL": 0.797, "Kr–C": 0.773, "Molière": 0.902}, "formulas'_errors_in_%_of_r²SCAN's_area": {"ZBL": 1.2, "Kr–C": -1.8, "Molière": 14.5}, "nuclear_stopping": {"Mn on I": {"energy_in_the_laboratory_eV": 4299, "eV_Å²": {"r²SCAN": 1430.0, "ZBL": 1440.0}}, "I on Mn": {"energy_in_the_laboratory_eV": 9930, "eV_Å²": {"r²SCAN": 3300.0, "ZBL": 3340.0}}}}]}, "electronic_states": {"about": "In r²SCAN. The screening is the energy as a share of the bare nuclei's repulsion. The spin is the excess of electrons with one spin over those with the other, or 2S. Where S² is well over S(S + 1), the determinant mixes several spin states, and its spin needn't be the true ground state's. Other methods' spins are given where their lowest configuration's differs. A dipole is positive if the second atom's end is. The next configuration's energy is over the lowest's, and is given only where one that was run lies within 1 eV. It has to differ in its numbers of σ, π, δ or φ electrons, or of doubly filled orbitals.", "values": [{"distance_Å": 0.3, "screening": 0.131, "electrons": "30 σ, 32 π, 12 δ, 4 φ", "spin": 0, "S²": 0.0, "highest_filled_level_eV": -5.2, "dipole_D": 2.07, "starts_tried": 17}, {"distance_Å": 0.35, "screening": 0.103, "electrons": "31 σ, 32 π, 12 δ, 3 φ", "spin": 2, "S²": 2.01, "highest_filled_level_eV": -4.67, "dipole_D": 0.71, "starts_tried": 22}, {"distance_Å": 0.4, "screening": 0.0828, "electrons": "31 σ, 35 π, 12 δ", "spin": 2, "S²": 2.18, "highest_filled_level_eV": -5.74, "dipole_D": 0.9, "spin_in_other_methods": {"LDA": 0}, "next_configuration_eV": 0.23, "starts_tried": 21}, {"distance_Å": 0.45, "screening": 0.0673, "electrons": "31 σ, 35 π, 12 δ", "spin": 2, "S²": 2.01, "highest_filled_level_eV": -5.95, "dipole_D": -1.78, "starts_tried": 14}, {"distance_Å": 0.5, "screening": 0.0541, "electrons": "32 σ, 34 π, 12 δ", "spin": 2, "S²": 2.01, "highest_filled_level_eV": -5.13, "dipole_D": 0.48, "next_configuration_eV": 0.18, "starts_tried": 14}, {"distance_Å": 0.6, "screening": 0.0349, "electrons": "32 σ, 34 π, 12 δ", "spin": 2, "S²": 2.01, "highest_filled_level_eV": -4.83, "dipole_D": 0.24, "next_configuration_eV": 0.23, "starts_tried": 13}, {"distance_Å": 0.7, "screening": 0.0238, "electrons": "31 σ, 35 π, 12 δ", "spin": 2, "S²": 2.01, "highest_filled_level_eV": -5.03, "dipole_D": -1.29, "next_configuration_eV": 0.56, "starts_tried": 11}, {"distance_Å": 0.8, "screening": 0.0169, "electrons": "30 σ, 36 π, 12 δ", "spin": 0, "S²": 0.0, "highest_filled_level_eV": -5.24, "dipole_D": -3.37, "starts_tried": 8}, {"distance_Å": 0.9, "screening": 0.0123, "electrons": "30 σ, 36 π, 12 δ", "spin": 0, "S²": 0.0, "highest_filled_level_eV": -6.04, "dipole_D": -1.45, "starts_tried": 9}, {"distance_Å": 1.0, "screening": 0.00887, "electrons": "31 σ, 35 π, 12 δ", "spin": 2, "S²": 2.01, "highest_filled_level_eV": -5.05, "dipole_D": -0.2, "spin_in_other_methods": {"PBE0": 0, "ωB97M-V": 0, "Hartree–Fock": 0, "MP2": 0, "CCSD(T)": 0}, "next_configuration_eV": 0.19, "starts_tried": 19}, {"distance_Å": 1.1, "screening": 0.00628, "electrons": "32 σ, 34 π, 12 δ", "spin": 2, "S²": 2.02, "highest_filled_level_eV": -5.13, "dipole_D": -0.08, "next_configuration_eV": 0.72, "starts_tried": 20}, {"distance_Å": 1.2, "screening": 0.00451, "electrons": "33 σ, 34 π, 11 δ", "spin": 4, "S²": 6.01, "highest_filled_level_eV": -4.77, "dipole_D": 0.42, "spin_in_other_methods": {"LDA": 2, "MP2": 2}, "next_configuration_eV": 0.31, "starts_tried": 21}, {"distance_Å": 1.3, "screening": 0.00323, "electrons": "33 σ, 34 π, 11 δ", "spin": 4, "S²": 6.01, "highest_filled_level_eV": -4.72, "dipole_D": -0.47, "next_configuration_eV": 0.65, "starts_tried": 23}, {"distance_Å": 1.4, "screening": 0.00227, "electrons": "34 σ, 34 π, 10 δ", "spin": 4, "S²": 6.02, "highest_filled_level_eV": -5.15, "dipole_D": -1.47, "next_configuration_eV": 0.78, "starts_tried": 18}, {"distance_Å": 1.5, "screening": 0.00155, "electrons": "34 σ, 34 π, 10 δ", "spin": 4, "S²": 6.02, "highest_filled_level_eV": -4.85, "dipole_D": -1.83, "starts_tried": 17}, {"distance_Å": 1.6, "screening": 0.00102, "electrons": "34 σ, 34 π, 10 δ", "spin": 4, "S²": 6.02, "highest_filled_level_eV": -4.58, "dipole_D": -2.05, "starts_tried": 16}, {"distance_Å": 1.8, "screening": 0.000344, "electrons": "34 σ, 34 π, 10 δ", "spin": 4, "S²": 6.03, "highest_filled_level_eV": -4.22, "dipole_D": -2.33, "spin_in_other_methods": {"Hartree–Fock": 6}, "next_configuration_eV": 0.85, "starts_tried": 16}, {"distance_Å": 2.0, "screening": -1.46e-05, "electrons": "34 σ, 34 π, 10 δ", "spin": 4, "S²": 6.14, "highest_filled_level_eV": -4.14, "dipole_D": -2.39, "spin_in_other_methods": {"Hartree–Fock": 6, "MP2": 6}, "next_configuration_eV": 0.08, "starts_tried": 18}, {"distance_Å": 2.2, "screening": -0.000244, "electrons": "34 σ, 34 π, 10 δ", "spin": 6, "S²": 12.01, "highest_filled_level_eV": -4.45, "dipole_D": -0.59, "spin_in_other_methods": {"LDA": 4, "ωB97M-V": 4}, "next_configuration_eV": 0.4, "starts_tried": 19}]}, "convergence_with_the_basis": [{"distance_Å": 0.45, "r²SCAN_eV": {"double_zeta": 2901.5, "triple_zeta": 2853.0, "quadruple_zeta": 2844.2}, "triple_over_quadruple_in_%": 0.3}, {"distance_Å": 0.9, "r²SCAN_eV": {"double_zeta": 265.2, "triple_zeta": 260.3, "quadruple_zeta": 259.5}, "triple_over_quadruple_in_%": 0.3}, {"distance_Å": 1.4, "r²SCAN_eV": {"double_zeta": 31.37, "triple_zeta": 30.99, "quadruple_zeta": 30.88}, "triple_over_quadruple_in_%": 0.4}, {"distance_Å": 1.8, "r²SCAN_eV": {"double_zeta": 3.721, "triple_zeta": 3.645, "quadruple_zeta": 3.604}, "triple_over_quadruple_in_%": 1.1}], "against_VASP": {"about": "How close VASP's PAW files can come. These are other runs than those above: r²SCAN without spin and with Fermi smearing of 0.3 eV, for the pair and its atoms, so that both codes treat spin and occupations alike. The values are free energies. VASP had its PBE-made files, a cubic box of 11 Å and the stated cutoff. Its error is against PySCF with all electrons, and includes those of its frozen cores, its overlapping spheres, its cutoff and its box, and that of PySCF's basis. The box's reached 3.5% in tests with Cs, at 3 eV. VASP's error is given as a percentage only where the all-electron repulsion is over 3 eV. A null is a run that didn't converge or finish, as VASP's may not where its spheres overlap far.", "values": [{"distance_Å": 1.0, "all_electrons_eV": 164.7, "VASP_eV": {"Mn and I at 400 eV": 35.06, "Mn_pv and I at 400 eV": 42.52, "Mn_sv_GW and I_sv_GW at 900 eV": 166.1}, "error_in_%": {"Mn and I at 400 eV": -78.7, "Mn_pv and I at 400 eV": -74.2, "Mn_sv_GW and I_sv_GW at 900 eV": 0.9}}, {"distance_Å": 1.1, "all_electrons_eV": 104.6, "VASP_eV": {"Mn and I at 400 eV": 29.18, "Mn_pv and I at 400 eV": 33.68, "Mn_sv_GW and I_sv_GW at 900 eV": 103.8}, "error_in_%": {"Mn and I at 400 eV": -72.1, "Mn_pv and I at 400 eV": -67.8, "Mn_sv_GW and I_sv_GW at 900 eV": -0.8}}, {"distance_Å": 1.2, "all_electrons_eV": 67.55, "VASP_eV": {"Mn and I at 400 eV": 26.19, "Mn_pv and I at 400 eV": 29.44, "Mn_sv_GW and I_sv_GW at 900 eV": 67.8}, "error_in_%": {"Mn and I at 400 eV": -61.2, "Mn_pv and I at 400 eV": -56.4, "Mn_sv_GW and I_sv_GW at 900 eV": 0.4}}, {"distance_Å": 1.3, "all_electrons_eV": 44.04, "VASP_eV": {"Mn and I at 400 eV": 22.85, "Mn_pv and I at 400 eV": 25.12, "Mn_sv_GW and I_sv_GW at 900 eV": 44.14}, "error_in_%": {"Mn and I at 400 eV": -48.1, "Mn_pv and I at 400 eV": -43.0, "Mn_sv_GW and I_sv_GW at 900 eV": 0.2}}, {"distance_Å": 1.4, "all_electrons_eV": 27.67, "VASP_eV": {"Mn and I at 400 eV": 17.89, "Mn_pv and I at 400 eV": 19.39, "Mn_sv_GW and I_sv_GW at 900 eV": 27.76}, "error_in_%": {"Mn and I at 400 eV": -35.3, "Mn_pv and I at 400 eV": -29.9, "Mn_sv_GW and I_sv_GW at 900 eV": 0.3}}, {"distance_Å": 1.5, "all_electrons_eV": 16.76, "VASP_eV": {"Mn and I at 400 eV": 12.61, "Mn_pv and I at 400 eV": 13.58, "Mn_sv_GW and I_sv_GW at 900 eV": 16.76}, "error_in_%": {"Mn and I at 400 eV": -24.8, "Mn_pv and I at 400 eV": -19.0, "Mn_sv_GW and I_sv_GW at 900 eV": 0.0}}, {"distance_Å": 1.6, "all_electrons_eV": 9.521, "VASP_eV": {"Mn and I at 400 eV": 7.883, "Mn_pv and I at 400 eV": 8.453, "Mn_sv_GW and I_sv_GW at 900 eV": 9.487}, "error_in_%": {"Mn and I at 400 eV": -17.2, "Mn_pv and I at 400 eV": -11.2, "Mn_sv_GW and I_sv_GW at 900 eV": -0.4}}, {"distance_Å": 1.8, "all_electrons_eV": 1.533, "VASP_eV": {"Mn and I at 400 eV": 1.293, "Mn_pv and I at 400 eV": 1.4, "Mn_sv_GW and I_sv_GW at 900 eV": 1.501}}, {"distance_Å": 2.0, "all_electrons_eV": -1.841, "VASP_eV": {"Mn and I at 400 eV": -1.899, "Mn_pv and I at 400 eV": -1.885, "Mn_sv_GW and I_sv_GW at 900 eV": -1.854}}, {"distance_Å": 2.2, "all_electrons_eV": -3.07, "VASP_eV": {"Mn and I at 400 eV": -3.088, "Mn_pv and I at 400 eV": -3.079, "Mn_sv_GW and I_sv_GW at 900 eV": -3.072}}]}, "notes_on_the_results": {"doubts": ["At 1.8, 2 Å a coupled-cluster amplitude is over 0.25, so one determinant describes the pair poorly, and MP2 and CCSD(T) are less sure there."]}, "run_times": ["a free atom's levels in PySCF, in r²SCAN and then Hartree–Fock, to choose its frozen core, 2 runs (1 atoms): 7 to 10 s each on 16 vCPUs (AMD EPYC).", "all-electron runs of a free atom in PySCF: a search of its configurations in r²SCAN, and then LDA, PBE0, ωB97M-V, Hartree–Fock, MP2 and CCSD(T), 2 runs (1 atoms): 27 to 36 s each on 16 vCPUs (AMD EPYC).", "all-electron runs of the pair at each distance in PySCF: a search of its configurations in r²SCAN, and then LDA, PBE0, ωB97M-V, Hartree–Fock, MP2 and CCSD(T) (2 atoms): 3,935 s on 32 vCPUs (Intel Xeon).", "a search of the pair's configurations, in all-electron Hartree–Fock in PySCF (2 atoms): 2,607 s on 16 vCPUs (AMD EPYC).", "all-electron runs of a free atom in PySCF, from each high-spin filling of its s and d orbitals: r²SCAN, LDA, PBE0, ωB97M-V, Hartree–Fock, MP2 and CCSD(T) (1 atoms): 72 s on 16 vCPUs (AMD EPYC).", "all-electron r²SCAN single points without spin in PySCF, of the pair and its atoms (2 atoms): 201 s on 16 vCPUs (AMD EPYC)."]}